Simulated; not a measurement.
{"formula": "SrZnOsO5", "space_group": "P-1", "property": "band gap", "method": {"name": "HSE06, without phonons or spin–orbit coupling", "program": "dft", "known_error": "In our one test on a magnet of a 4d or 5d metal HSE06's gap was about 2 eV wider than the measured one, and in 44 magnetic insulators of 3d metals it missed by 0.7 eV on average."}, "notes": ["The least direct gap is taken within one spin.", "HSE06 with spin–orbit coupling isn't set up here for magnets.", "Spin–orbit coupling, which is left out, may change this gap.", "Coordinates of k are in the reciprocal axes of the conventional cell.", "The remaining notes are on the crystal's structure and ground state.", "Without a U, r²SCAN can turn an insulating oxide or halide with moments into a metal.", "The magnetic orders were compared without spin–orbit coupling, which is strong on Os, and can change which is lowest.", "r²SCAN can give a metal moments that are too large, or that the real one lacks, and can choose the wrong order."], "caution": "Some of these results are doubtful; see the notes after them.", "structure": {"cell": {"a": 5.593, "b": 5.852, "c": 7.342, "alpha": 105.96, "beta": 99.52, "gamma": 109.28}, "sites": [["Sr", "2i", 0.3486, 0.6837, 0.2136], ["Zn", "2i", 0.3122, 0.69, 0.735], ["Os", "1a", 0, 0, 0], ["Os", "1b", 0, 0, 0.5], ["O", "2i", 0.0675, 0.9513, 0.2496], ["O", "2i", 0.0741, 0.7001, 0.8962], ["O", "2i", 0.255, 0.3373, 0.5905], ["O", "2i", 0.2744, 0.8816, 0.569], ["O", "2i", 0.366, 0.2244, 0.0572]], "relaxed_in": "r²SCAN", "starting_structure": "a calculated one from the Alexandria database"}, "values": {"band_gap_eV": 0.64, "gap_type": "between opposite spins", "valence_top_at": "zone-boundary point k = (0, 0.5, 0)", "conduction_bottom_at": "zone-boundary point k = (0, 0.5, 0)", "least_direct_gap_eV": 1.06, "least_direct_gap_at": "zone-boundary point k = (0, 0.5, 0)", "band_gap_with_spin_orbit_eV": null}, "ground_state": {"method": "r²SCAN", "program": "dft", "energy_above_hull_meV_per_atom": 15, "band_gap_eV": 0.0, "band_gap_with_spin_orbit_eV": 0.0, "magnetic_order": "ferrimagnetic", "kind_of_order_is_decided_in_this_method": false}, "notes_on_the_results": {"notes": ["The valence top is in the minority spin, and the conduction bottom in the other.", "HSE06 can hold up moments and open a false gap in a compound of a 4d or 5d metal that is really a metal, as many ruthenates and molybdates are.", "The structure was relaxed as a metal's, since r²SCAN leaves it no gap.", "The remaining notes are on the crystal's structure and ground state.", "The crystal's relaxation began in space group C2/c with 16 atoms in the primitive cell, and didn't keep that symmetry.", "The magnetic order is undecided, since the lowest states are too close to rank with confidence."]}, "run_times": {"this_property": ["HSE06 single point with band energies, 2 runs (16 atoms, 72 k-points, bands at 7 k-points, spin-polarised): 3.2 to 3.8 min each on 16 vCPUs (Intel Xeon).", "PBEsol+U single point, 6 runs (16 atoms, 18 k-points, spin-polarised): 11 to 15 s each on 4 vCPUs (Intel Xeon), summing to 81 s.", "PBEsol+U search for the lowest filling of the orbitals (16 atoms, 18 k-points, spin-polarised, light settings): 72 s on 4 vCPUs (Intel Xeon).", "Together these used 2.0 vCPU-hours."]}}